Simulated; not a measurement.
{"formula": "Ba4RhAg", "space_group": "C2/c", "property": "electric field gradients and quadrupole couplings", "method": {"name": "r²SCAN+rVV10", "program": "dft", "known_error": "In our tests on 74 crystals, 83 quadrupole couplings of various elements lay typically 10% from the measured ones, and within 25% four times in five, though small ones can be far off."}, "notes": ["The gradients are for atoms at rest. Vzz is the tensor's principal value of largest size. A coupling is the size of eQVzz/h, for the isotope's tabulated quadrupole moment Q (Stone, IAEA, INDC(NDS)-0833, 2021). A site's number counts its element's sites in the structure's order."], "caution": "Some of these results are doubtful; see the notes after them.", "values": {"sites": {"Ba1": {"Vzz_1e21_V_per_m2": 4.9, "asymmetry": 0.17, "Vzz_axis": "at 40° to its shortest bond (to Rh)", "isotope": "137Ba", "quadrupole_coupling_size_MHz": 27.9, "highest_NQR_line_MHz": 14.0}, "Ba2": {"Vzz_1e21_V_per_m2": 3.09, "asymmetry": 0.66, "Vzz_axis": "at 87° to its shortest bond (to Rh)", "isotope": "137Ba", "quadrupole_coupling_size_MHz": 17.6, "highest_NQR_line_MHz": 9.44}, "Rh": {"Vzz_1e21_V_per_m2": 3.65, "asymmetry": 0.83}, "Ag": {"Vzz_1e21_V_per_m2": 0.98, "asymmetry": 0.53}}}, "structure": {"cell": {"a": 10.261, "b": 15.978, "c": 7.727, "beta": 129.27}, "sites": [["Ba", "8f", 0.1739, 0.2201, 0.1835], ["Ba", "8f", 0.2385, 0.0307, 0.7323], ["Rh", "4e", 0, 0.1033, 0.25], ["Ag", "4e", 0, 0.6254, 0.25]], "relaxed_in": "r²SCAN+rVV10", "starting_structure": "a calculated one from the Alexandria database"}, "ground_state": {"method": "r²SCAN+rVV10", "program": "dft", "energy_above_hull_meV_per_atom": 29, "magnetic_order": "none"}, "notes_on_the_results": {"notes": ["At Rh and Ag, a coarser mesh of k-points may change the gradient by up to a quarter, or by 0.04 × 10²¹ V/m² where it is small.", "Where the asymmetry is near 1, Vzz's sign and axis say little.", "The remaining notes are on the crystal's structure and ground state.", "The crystal's relaxation moved far from the starting structure.", "The crystal's strongest bonds, judged by their lengths, formed layers before its relaxation, and now form a three-dimensional network."]}, "run_times": {"this_property": ["r²SCAN+rVV10 single point with electric field gradients, 2 runs (12 atoms): 27 s (192 k-points) and 35 s (384 k-points) on 16 vCPUs (AMD EPYC)."]}}